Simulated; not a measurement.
{"material": "amorphous Hf₇₀Lu₃₀ oxynitride with 50% N", "nominal_atomic_percent": {"Hf": 28.23, "Lu": 12.1, "N": 29.84, "O": 29.84}, "how_its_cells_were_made": "The learned potential PET-MAD-S 1.6 cooled 6 melts of about 101 atoms (starting temperature 4400 to 4500 K) at 98 to 300 K/ps, with its pressure corrected to DFT's, to 45% of their starting temperature, and then to 300 K in a few ps. VASP, in r²SCAN+rVV10 without spin, then relaxed each glass's atoms and volume at 0 K. Springs kept the hot anions from pairing. So fast a quench leaves more disorder than a real glass has, and the composition may really crystallise or unmix.", "cell": "Number 4 of 6. One cell's values scatter about the glass's.", "atoms_in_the_cell": {"Hf": 28, "Lu": 12, "N": 30, "O": 29}, "structure": {"method": "A learned potential's quench, last relaxed in r²SCAN+rVV10 by our DFT code.", "cubic_cell_side_angstrom": 11.024, "positions_angstrom": {"Hf": [[8.12, 9.01, 9.12], [6.66, 9.2, 5.0], [3.58, 7.29, 3.09], [6.25, 0.98, 2.86], [1.23, 4.83, 2.72], [9.59, 6.95, 3.13], [1.84, 0.14, 0.08], [7.68, 6.59, 6.45], [5.12, 8.91, 8.27], [3.63, 8.52, 0.2], [0.03, 5.23, 8.4], [6.64, 3.34, 5.98], [7.63, 0.71, 7.51], [2.15, 3.53, 10.83], [10.19, 4.28, 0.45], [6.03, 10.77, 10.79], [0.09, 9.85, 9.0], [3.64, 10.57, 3.13], [3.95, 3.68, 3.16], [8.87, 0.76, 4.36], [2.12, 9.61, 5.86], [0.91, 9.21, 2.79], [10.38, 1.72, 9.46], [8.13, 4.27, 8.61], [5.07, 5.71, 8.64], [7.04, 2.75, 0.29], [0.38, 7.52, 0.15], [9.74, 4.01, 5.68]], "Lu": [[4.14, 1.45, 5.53], [2.61, 4.8, 6.04], [9.83, 8.88, 5.94], [1.09, 1.82, 6.42], [9.16, 10.38, 1.07], [7.93, 6.63, 10.85], [6.48, 8.32, 2.02], [7.49, 4.45, 2.93], [0.83, 1.62, 3.11], [2.25, 7.57, 8.17], [4.83, 5.11, 0.57], [4.21, 2.33, 8.81]], "N": [[8.23, 7.72, 4.75], [10.89, 5.91, 1.5], [3.58, 9.34, 7.12], [10.85, 0.4, 10.87], [3.9, 4.33, 9.68], [6.49, 4.85, 7.42], [2.99, 4.5, 1.52], [0.63, 9.05, 7.2], [8.41, 2.68, 7.06], [4.78, 7.16, 1.28], [7.4, 9.19, 0.12], [9.92, 8.53, 10.06], [0.66, 3.19, 1.52], [7.31, 0.91, 1.1], [8.26, 10.61, 5.91], [2.66, 8.93, 3.98], [7.88, 6.49, 2.04], [0.35, 3.54, 9.69], [4.85, 10.13, 1.53], [6.56, 10.34, 8.61], [9.3, 5.33, 7.2], [2.98, 5.6, 3.97], [2.19, 0.47, 5.07], [5.76, 3.57, 1.9], [2.04, 7.91, 1.58], [7.4, 2.15, 4.1], [1.69, 9.23, 10.19], [9.42, 5.44, 9.88], [2.8, 1.73, 10.36], [1.89, 10.98, 2.1]], "O": [[4.07, 7.44, 9.49], [4.35, 9.97, 9.96], [6.19, 8.09, 6.59], [4.8, 3.58, 5.07], [7.53, 10.31, 3.24], [10.96, 8.21, 4.26], [8.6, 2.66, 9.9], [1.18, 6.39, 9.71], [5.3, 10.82, 4.55], [4.21, 1.61, 3.24], [5.37, 8.14, 3.84], [10.41, 2.04, 4.89], [8.6, 3.57, 1.42], [10.21, 8.53, 1.78], [3.84, 6.11, 7.2], [3.0, 2.64, 6.98], [6.69, 7.34, 9.08], [5.78, 1.68, 6.97], [5.91, 1.73, 9.97], [10.24, 0.02, 3.01], [8.78, 7.97, 7.48], [9.15, 10.92, 8.71], [10.33, 5.14, 4.03], [6.69, 4.81, 10.28], [1.98, 3.22, 4.06], [0.44, 3.83, 6.71], [0.51, 0.8, 8.12], [7.77, 4.82, 5.04], [1.23, 6.16, 7.03]]}}, "density": {"method": "The volume that VASP's r²SCAN+rVV10 gave after the learned potential's quench.", "known_error": "It was 4% from the measured density (root mean square) in 45 oxide glasses and dense films.", "g_per_cm3": 9.89}, "thermal_conductivity": {"method": "Calculated by the harmonic theory of Allen and Feldman, in r²SCAN+rVV10 without spin, by our plane-wave PAW DFT code. That relaxed the cell's atoms again at its volume, to 0.003 eV/Å, and found its force constants by perturbation theory, at 500 eV and Γ. They were interpolated to 4×4×4 wavevectors, with the long-ranged forces of the Born charges. A mode's diffusivity sums its couplings to the others by the heat flux, and we gave that sum's delta function a Gaussian's standard deviation of 1.1 meV, which is four spacings of the lower half of the modes. The modes have Bose–Einstein statistics, and the structure is frozen at every temperature. Anharmonicity, the long free paths of sound waves, any electrons' heat and a film's interfaces are left out.", "known_error": "It usually reads low, and it failed its check on films. For about 55 bulk oxide glasses at room temperature, it gave a median 0.8 of the measured value, and 0.65 to 1.1 for eight in ten. About a quarter of those were measured as diffusivities, which we multiplied by our own heat capacities. For 19 oxide and nitride films the median was 0.8 too, but that range was 0.5 to 1.6, and it predicted the changes between one laboratory's films no better than assuming none. In–Zn and In–Ga–Zn oxides read 0.45 to 0.75, and no oxide of Hf or Zr could be checked. Other temperatures are nearly unchecked, and the cold values can be much lower still, as Si₃N₄'s was at 100 K.", "at_300_k_w_per_m_k": 0.771, "along_x_y_and_z_at_300_k_w_per_m_k": [0.824, 0.704, 0.786], "by_temperature_w_per_m_k": {"100 K": 0.419, "150 K": 0.549, "200 K": 0.648, "250 K": 0.72, "300 K": 0.771, "400 K": 0.836, "500 K": 0.872, "600 K": 0.893}}, "dielectric_response": {"method": "Perturbation theory in r²SCAN+rVV10 by our DFT code, on a shifted 2×2×2 mesh, with the ions' part from the harmonic modes at Γ. One soft mode can dominate that part in a cell.", "known_error": "These weren't themselves checked against measurements. In 356 oxide cells both constants were a median 2% above those of a method in VASP, whose static constant erred by about 25% against measured oxides. That one was 1.6 to 1.8 times too high for five of nine films with much La or Zr, and only 0.4 to 0.6 of the four highest measured constants, those of Nb₂O₅, SrTa₂O₆, LaLuO₃ and a bismuth borate.", "electronic_dielectric_constant": 5.76, "static_dielectric_constant": 23.9, "mean_born_charges_e": {"Hf": 4.72, "Lu": 3.66, "N": -3.24, "O": -2.71}}, "notes_on_the_results": {"remarks": ["2 of the 6 melts showed Bragg peaks at first, and ended amorphous only when cooled again, faster."]}, "run_times": ["r²SCAN+rVV10 relaxation, perturbation theory with a field and Allen–Feldman sums in our DFT code (99 atoms): 1,087 s on 16 vCPUs (AMD EPYC)."]}